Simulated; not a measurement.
{"formula": "GeSi3", "space_group": "P-4m2", "property": "point defect", "of": {"defect": "interstitial H"}, "method": {"name": "HSE06 supercell at one k-point, with the atoms relaxed from where r²SCAN left them after a search in PBEsol, and corrected for its size, with r²SCAN's changes of energy in a larger supercell of 96 atoms", "program": "VASP 6.6.1, with our DFT code for the band gap and the permittivities, our DFT code for the step to the valence-band top, and pydefect 0.10.1 for the correction", "known_error": "Hydrogen's levels were 0.09 eV from measured ones on average in eight semiconductors; those tests had no larger supercell and no relaxation in the hybrid. Any check of this hybrid's levels against measurement, here or in the notes, used r²SCAN's step from the supercell's highest filled level to the valence-band top. None was repeated with the hybrid's own step, which is used here. That step is calculated in our DFT code, and is taken to be the same in VASP."}, "notes": ["Only its likeliest places were calculated, so a lower one may have been missed. Only the nearest neighbours are listed, so longer bonds may be left out."], "structure": {"cell": {"a": 3.885, "c": 5.493}, "sites": [["Ge", "1a", 0, 0, 0], ["Si", "1c", 0.5, 0.5, 0.5], ["Si", "2g", 0, 0.5, 0.2549]], "relaxed_in": "r²SCAN", "starting_structure": "an ordered model of a disordered alloy, made by putting other elements into a structure from the Materials Project or the Crystallography Open Database and relaxing it with the learned potential PET-OMat"}, "values": {"host_band_gap_eV": 0.93, "stable_charges": [1, -1], "transition_levels": [{"charges": "+1/-1", "above_valence_band_eV": 0.57, "below_conduction_band_eV": 0.36}]}, "ground_state": {"method": "r²SCAN", "program": "our DFT code", "energy_above_hull_meV_per_atom": 8, "magnetic_order": "none"}, "notes_on_the_results": {"notes": ["Charges from +1 to −1 were calculated, in a supercell of 48 atoms whose images lie 10.3 Å apart. There, at one mean-value k-point, away from Γ, VASP relaxed 17 defect structures with PBEsol, and then, with r²SCAN, the best at each charge that the defect held. A relaxation stops, often at its first step in the second functional, once it is predicted to gain under 4 meV more in the first or 8 meV in the second, and that gain is counted. One that runs out of steps may have up to 50 meV left. The size correction (after Kumagai and Oba) uses a static permittivity of 12.3.", "VASP then relaxed the perfect cell and three of the defect's structures in HSE06, on the same lattice. The perfect cell's atoms hardly moved. The valence-band top is the perfect cell's highest level, moved by HSE06's own step from its k-point to the true top, and the gap of 0.9 eV is HSE06's by our DFT code. The step from the perfect cell's highest filled level to the valence-band top is 0.26 eV, by two HSE06 runs in our DFT code on r²SCAN's structures: the perfect supercell at its one k-point, and the crystal's own cell on a k-mesh. Having only one k-point shifts that level, usually downwards through the exact exchange, and counting the step from it cancels that error.", "With r²SCAN, VASP also relaxed the states that are stable or nearly so in a larger supercell, of 96 atoms whose images lie 13.5 Å apart, and corrected them likewise. That changed their energies by −0.01 eV at +1, −0.10 eV at 0 and +0.02 eV at −1. HSE06 wasn't run in that cell, and its energies at those charges are given the same changes.", "As the Fermi level rises through the gap, the defect's charge goes from +1 to −1. (+1/−1) lies 0.57 eV above the valence-band top and 0.36 eV below the conduction-band bottom. It takes more than one electron at once (negative U), and there the charge 0 lies 0.27 eV higher.", "Counting from the valence-band top, the study from r²SCAN's energies, in the same gap, has (+1/−1) at 0.58 eV.", "At a charge of +1, it has 2 Si at 1.60 Å. At a charge of −1, it has 1 Si at 1.67 Å.", "The defect's own relaxation in HSE06 gained 0.00 eV at +1, 0.00 eV at 0 and 0.01 eV at −1.", "From H₂ gas at 1000 K and 1 bar, whatever else that would form, H⁺ costs 1.64 eV with the Fermi level at the valence-band top.", "The following capture's numbers are only for information, and aren't settled, since one of its two states isn't counted as stable. At a charge of 0 the defect can capture an electron from the conduction-band bottom, which frees 0.62 eV. The atoms then rearrange, by 5.9 amu^½ Å in mass-weighted distance, and give 1.28 eV to phonons, which is more than that, so it gives off no light. An atom moves by 1.5 Å or more, so that distance is too long if a like site lies nearer. By the forces that set off that motion, the phonons' mean energy is 8 meV, and so the Huang–Rhys factor is 168. The two states' parabolas cross 0.08 eV up, which is the classical barrier to capture without light. Any error in HSE06's gap passes into these energies. This capture is at the level (0/−1), 0.30 eV above the valence-band top and 0.62 eV below the conduction-band bottom. That isn't among the levels above, since the state at a charge of 0 misses being stable by 0.27 eV where it comes nearest. In that state, with one unpaired electron and 63% of the atoms' spin on two Si, it has 2 Si at 1.59 to 1.68 Å.", "The remaining notes are on the crystal's structure and ground state.", "At its size, the gap in r²SCAN is typically 20 to 40% too narrow, by our tests, and can be under half the real one."]}, "run_times": {"this_property": ["Our DFT code, r²SCAN single point (4 atoms, 108 k-points): 3 s on 4 vCPUs (AMD EPYC).", "Our DFT code, HSE06 single point with band energies (4 atoms, 245 k-points, bands at 4 k-points): 32 s on 16 vCPUs (AMD EPYC).", "Our DFT code, r²SCAN single point with band energies (4 atoms, 216 k-points, bands at 4 k-points): 5 s on 4 vCPUs (AMD EPYC).", "Our DFT code, r²SCAN DFPT Γ-point phonons, permittivity and Born charges with their ground state (4 atoms, 256 k-points, 1,372-point k-mesh for the density and further k-points of its own for the field's response): 28 s on 4 vCPUs (AMD EPYC).", "pydefect, finite-size charge corrections, 22 runs: 1 to 2 s each on 4 vCPUs (AMD EPYC), summing to 43 s.", "Our DFT code, HSE06 single point of the perfect supercell for the step to the valence-band top (48 atoms, 1 k-point): 6 s on 16 vCPUs (Intel Xeon).", "Our DFT code, HSE06 single point with band edges for the step to the valence-band top (4 atoms, 245 k-points): 5 s on 16 vCPUs (Intel Xeon).", "Its runs, timed or not, include those on the perfect crystal, and the semilocal search for the defect's structures."]}}